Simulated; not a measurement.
{"material": "Si₀.₉₃₇₅Sn₀.₀₆₂₅/Ge on Si(001)", "family": "junctions of silicon, germanium and tin", "design": {"substrate": "Si", "face": "001", "first": "Si0.9375Sn0.0625", "second": "Ge"}, "junction": "Si₀.₉₃₇₅Sn₀.₀₆₂₅/Ge on Si(001)", "substrate": "Si", "face": "001", "method": "VASP. Each layer is strained to the substrate's lattice and relaxed in r²SCAN+rVV10. Its band edges are HSE06's, plus the shift that spin–orbit coupling gives the valence edge in r²SCAN. A superlattice of the two, relaxed in r²SCAN, lines them up. An alloy's conduction edge is the centre of its lowest unfolded valley. Its valence edge comes from the centre of its cell's three top levels, split again by the standard three-band formula, with its parents' calculated splitting under this strain and the cell's own strength of spin–orbit coupling.", "check_against_measurements": {"summary": "Against 19 measured junctions on (001), the barrier for holes missed by 0.10 eV on average, which passed narrowly. Most were measured by only one laboratory each, 17 have pure silicon as one side, and only three differ in tin, by up to 10%. The four barriers for electrons all join silicon to alloys with at most 35% germanium, so those in germanium-rich or tin alloys are unchecked, as are junctions of germanium with its tin alloys, the (110) face and the gaps.", "properties": {"barrier for holes": {"bar": "met", "least_change_taken_as_resolved": "0.2 eV"}, "barrier for electrons": {"bar": "missed, with only four measured junctions against the six needed, though those were 0.05 eV off on average", "least_change_taken_as_resolved": "0.2 eV"}}}, "limits": "The atoms are at rest and the interfaces abrupt. Each layer is taken as coherent and uniform, whether or not it could be grown so. This method's gaps are mostly too small, by up to about 0.3 eV in cubic III–V compounds, 0.5 in cubic II–VI ones and 0.9 in ZnO, so it can close a narrow gap that is really open. Against the centre of the top levels in cells of 256 atoms, in r²SCAN without spin–orbit coupling, an alloy's valence edge was mostly within 0.04 eV, but up to 0.12 too low in alloys of very unlike anions, whose highest, partly localised level lay up to 0.18 above it. The small cell also mixes the valleys, so the conduction edge can lie 0.3 eV above the cell's lowest level, and is then uncertain by about 0.1.", "definition": "A barrier is the step in energy that a carrier meets in passing from the first layer into the second, as the mean of the superlattice's two interfaces. For electrons it is the second layer's conduction edge less the first's, and for holes the first layer's valence edge less the second's.", "barriers_eV": {"HSE06": {"electrons": 0.418, "holes": -0.753}, "HSE06 with spin–orbit coupling": {"electrons": 0.418, "holes": -0.808}}, "alignment_as_calculated": "of type II, with electrons in the first layer and holes in the second, whose edges lie 0.04 eV apart (within the method's error of touching)", "first_layer": {"material": "Si0.9375Sn0.0625", "cell": "one special quasirandom structure of 32 atoms", "unstrained_a_by_Vegards_law_A": 5.5, "mean_strain_in_plane_percent": -1.24, "strain_along_growth_axis_percent": 0.89, "mean_tensile_stress_in_plane_GPa": -2.2, "mean_bond_lengths_A": {"Si–Si": 2.35, "Si–Sn": 2.513}, "band_gap_eV": {"HSE06": 0.889, "HSE06 with spin–orbit coupling": 0.846}, "HSE06_valleys_above_conduction_edge_eV": {"Δ": [0.0, 0.0, 0.15], "X": [0.14, 0.12, 0.23], "L": [1.04, 1.06, 1.06, 1.04], "Γ": [2.07]}, "splitting_of_top_two_valence_bands_from_its_parents_under_this_strain_eV": 0.062, "small_cells_own_highest_level_above_the_valence_edge_eV": 0.03, "structure_before_relaxing": {"cell_A": [[7.682, 0.0, 0.0], [0.0, 7.682, 0.0], [0.0, 0.0, 11.129]], "symbols": ["Si", "Si", "Si", "Si", "Si", "Si", "Si", "Si", "Si", "Si", "Si", "Si", "Si", "Si", "Si", "Si", "Si", "Si", "Si", "Si", "Si", "Sn", "Si", "Si", "Si", "Si", "Si", "Si", "Si", "Si", "Si", "Sn"], "positions_A": [[0.0, 0.0, 0.696], [1.92, 0.0, 2.087], [1.92, 1.92, 3.478], [0.0, 1.92, 4.869], [0.0, 0.0, 6.26], [1.92, 0.0, 7.651], [1.92, 1.92, 9.043], [0.0, 1.92, 10.434], [0.0, 3.841, 0.696], [1.92, 3.841, 2.087], [1.92, 5.762, 3.478], [0.0, 5.762, 4.869], [0.0, 3.841, 6.26], [1.92, 3.841, 7.651], [1.92, 5.762, 9.043], [0.0, 5.762, 10.434], [3.841, 0.0, 0.696], [5.762, 0.0, 2.087], [5.762, 1.92, 3.478], [3.841, 1.92, 4.869], [3.841, 0.0, 6.26], [5.762, 0.0, 7.651], [5.762, 1.92, 9.043], [3.841, 1.92, 10.434], [3.841, 3.841, 0.696], [5.762, 3.841, 2.087], [5.762, 5.762, 3.478], [3.841, 5.762, 4.869], [3.841, 3.841, 6.26], [5.762, 3.841, 7.651], [5.762, 5.762, 9.043], [3.841, 5.762, 10.434]]}, "structure_after_relaxing": {"cell_A": [[7.682, 0.0, 0.0], [0.0, 7.682, 0.0], [0.0, 0.0, 11.097]], "symbols": ["Si", "Si", "Si", "Si", "Si", "Si", "Si", "Si", "Si", "Si", "Si", "Si", "Si", "Si", "Si", "Si", "Si", "Si", "Si", "Si", "Si", "Sn", "Si", "Si", "Si", "Si", "Si", "Si", "Si", "Si", "Si", "Sn"], "positions_A": [[0.002, 0.002, 0.692], [1.902, 0.019, 2.108], [1.901, 1.94, 3.468], [0.016, 1.938, 4.826], [0.109, 0.015, 6.114], [1.897, 0.024, 7.591], [1.916, 1.925, 9.017], [0.019, 1.939, 10.433], [0.024, 3.839, 0.718], [1.903, 3.825, 2.11], [1.92, 5.743, 3.444], [0.017, 5.739, 4.826], [0.002, 3.817, 6.218], [1.902, 3.822, 7.6], [1.808, 5.765, 8.906], [0.031, 5.742, 10.426], [3.842, 0.115, 0.794], [5.782, 0.019, 2.108], [5.78, 1.921, 3.492], [3.822, 1.939, 4.828], [3.726, -0.001, 6.142], [5.775, 0.021, 7.607], [5.758, 2.033, 9.127], [3.817, 1.944, 10.442], [3.826, 3.732, 0.822], [5.784, 3.824, 2.11], [5.761, 5.762, 3.468], [3.822, 5.741, 4.828], [3.839, 3.839, 6.244], [5.781, 3.81, 7.608], [5.885, 5.638, 9.017], [3.82, 5.748, 10.427]]}}, "second_layer": {"material": "Ge", "cell": "four atoms", "unstrained_a_by_Vegards_law_A": 5.65, "mean_strain_in_plane_percent": -3.86, "strain_along_growth_axis_percent": 2.84, "mean_tensile_stress_in_plane_GPa": -6.5, "mean_bond_lengths_A": {"Ge–Ge": 2.408}, "band_gap_eV": {"HSE06": 0.553, "HSE06 with spin–orbit coupling": 0.455}, "HSE06_valleys_above_conduction_edge_eV": {"Δ": [-0.0, -0.0, 0.68], "L": [0.13, 0.13, 0.13, 0.13], "X": [0.23, 0.23, 0.83], "Γ": [0.62]}, "r2SCAN_splitting_of_top_two_valence_bands_eV": 0.162, "structure_before_relaxing": {"cell_A": [[3.841, 0.0, 0.0], [0.0, 3.841, 0.0], [0.0, 0.0, 5.863]], "symbols": ["Ge", "Ge", "Ge", "Ge"], "positions_A": [[0.0, 0.0, 0.733], [1.92, 0.0, 2.199], [1.92, 1.92, 3.664], [0.0, 1.92, 5.13]]}, "structure_after_relaxing": {"cell_A": [[3.841, 0.0, 0.0], [0.0, 3.841, 0.0], [0.0, 0.0, 5.81]], "symbols": ["Ge", "Ge", "Ge", "Ge"], "positions_A": [[0.0, -0.0, 0.726], [1.92, 0.0, 2.179], [1.92, 1.92, 3.632], [-0.0, 1.92, 5.084]]}}, "superlattice_before_relaxing": {"cell_A": [[7.682, 0.0, 0.0], [0.0, 7.682, 0.0], [0.0, 0.0, 34.078]], "symbols": ["Si", "Si", "Si", "Si", "Si", "Si", "Si", "Si", "Si", "Si", "Si", "Si", "Si", "Si", "Si", "Si", "Si", "Si", "Si", "Si", "Si", "Sn", "Si", "Si", "Si", "Si", "Si", "Si", "Si", "Si", "Si", "Sn", "Si", "Si", "Si", "Si", "Si", "Si", "Si", "Si", "Si", "Si", "Si", "Si", "Si", "Si", "Si", "Si", "Ge", "Ge", "Ge", "Ge", "Ge", "Ge", "Ge", "Ge", "Ge", "Ge", "Ge", "Ge", "Ge", "Ge", "Ge", "Ge", "Ge", "Ge", "Ge", "Ge", "Ge", "Ge", "Ge", "Ge", "Ge", "Ge", "Ge", "Ge", "Ge", "Ge", "Ge", "Ge", "Ge", "Ge", "Ge", "Ge", "Ge", "Ge", "Ge", "Ge", "Ge", "Ge", "Ge", "Ge", "Ge", "Ge", "Ge", "Ge"], "positions_A": [[0.002, 0.002, 0.692], [1.902, 0.019, 2.108], [1.901, 1.94, 3.468], [0.016, 1.938, 4.826], [0.109, 0.015, 6.114], [1.897, 0.024, 7.591], [1.916, 1.925, 9.017], [0.019, 1.939, 10.433], [0.024, 3.839, 0.718], [1.903, 3.825, 2.11], [1.92, 5.743, 3.444], [0.017, 5.739, 4.826], [0.002, 3.817, 6.218], [1.902, 3.822, 7.6], [1.808, 5.765, 8.906], [0.031, 5.742, 10.426], [3.842, 0.115, 0.794], [5.782, 0.019, 2.108], [5.78, 1.921, 3.492], [3.822, 1.939, 4.828], [3.726, 7.681, 6.142], [5.775, 0.021, 7.607], [5.758, 2.033, 9.127], [3.817, 1.944, 10.442], [3.826, 3.732, 0.822], [5.784, 3.824, 2.11], [5.761, 5.762, 3.468], [3.822, 5.741, 4.828], [3.839, 3.839, 6.244], [5.781, 3.81, 7.608], [5.885, 5.638, 9.017], [3.82, 5.748, 10.427], [0.002, 0.002, 11.789], [1.902, 0.019, 13.205], [1.901, 1.94, 14.565], [0.016, 1.938, 15.923], [0.024, 3.839, 11.815], [1.903, 3.825, 13.208], [1.92, 5.743, 14.541], [0.017, 5.739, 15.924], [3.842, 0.115, 11.892], [5.782, 0.019, 13.205], [5.78, 1.921, 14.59], [3.822, 1.939, 15.925], [3.826, 3.732, 11.92], [5.784, 3.824, 13.207], [5.761, 5.762, 14.565], [3.822, 5.741, 15.926], [0.0, 0.0, 17.373], [1.92, 0.0, 18.825], [1.92, 1.92, 20.278], [0.0, 1.92, 21.73], [0.0, 0.0, 23.183], [1.92, 0.0, 24.636], [1.92, 1.92, 26.088], [0.0, 1.92, 27.541], [0.0, 0.0, 28.993], [1.92, 0.0, 30.446], [1.92, 1.92, 31.899], [0.0, 1.92, 33.351], [0.0, 3.841, 17.373], [1.92, 3.841, 18.825], [1.92, 5.762, 20.278], [0.0, 5.762, 21.73], [0.0, 3.841, 23.183], [1.92, 3.841, 24.636], [1.92, 5.762, 26.088], [0.0, 5.762, 27.541], [0.0, 3.841, 28.993], [1.92, 3.841, 30.446], [1.92, 5.762, 31.899], [0.0, 5.762, 33.351], [3.841, 0.0, 17.373], [5.762, 0.0, 18.825], [5.762, 1.92, 20.278], [3.841, 1.92, 21.73], [3.841, 0.0, 23.183], [5.762, 0.0, 24.636], [5.762, 1.92, 26.088], [3.841, 1.92, 27.541], [3.841, 0.0, 28.993], [5.762, 0.0, 30.446], [5.762, 1.92, 31.899], [3.841, 1.92, 33.351], [3.841, 3.841, 17.373], [5.762, 3.841, 18.825], [5.762, 5.762, 20.278], [3.841, 5.762, 21.73], [3.841, 3.841, 23.183], [5.762, 3.841, 24.636], [5.762, 5.762, 26.088], [3.841, 5.762, 27.541], [3.841, 3.841, 28.993], [5.762, 3.841, 30.446], [5.762, 5.762, 31.899], [3.841, 5.762, 33.351]]}, "superlattice_after_relaxing": {"cell_A": [[7.682, 0.0, 0.0], [0.0, 7.682, 0.0], [0.0, 0.0, 34.078]], "symbols": ["Si", "Si", "Si", "Si", "Si", "Si", "Si", "Si", "Si", "Si", "Si", "Si", "Si", "Si", "Si", "Si", "Si", "Si", "Si", "Si", "Si", "Sn", "Si", "Si", "Si", "Si", "Si", "Si", "Si", "Si", "Si", "Sn", "Si", "Si", "Si", "Si", "Si", "Si", "Si", "Si", "Si", "Si", "Si", "Si", "Si", "Si", "Si", "Si", "Ge", "Ge", "Ge", "Ge", "Ge", "Ge", "Ge", "Ge", "Ge", "Ge", "Ge", "Ge", "Ge", "Ge", "Ge", "Ge", "Ge", "Ge", "Ge", "Ge", "Ge", "Ge", "Ge", "Ge", "Ge", "Ge", "Ge", "Ge", "Ge", "Ge", "Ge", "Ge", "Ge", "Ge", "Ge", "Ge", "Ge", "Ge", "Ge", "Ge", "Ge", "Ge", "Ge", "Ge", "Ge", "Ge", "Ge", "Ge"], "positions_A": [[-0.002, -0.003, 0.753], [1.926, -0.007, 2.104], [1.934, 1.952, 3.415], [0.021, 1.944, 4.764], [0.111, 0.03, 6.087], [1.891, 0.029, 7.581], [1.915, 1.926, 9.011], [0.024, 1.944, 10.43], [-0.015, 3.842, 0.729], [1.926, 3.846, 2.043], [1.921, 5.727, 3.441], [0.02, 5.734, 4.827], [0.003, 3.803, 6.199], [1.897, 3.818, 7.592], [1.805, 5.765, 8.893], [0.036, 5.738, 10.421], [3.842, -0.007, 0.741], [5.755, -0.007, 2.11], [5.746, 1.921, 3.463], [3.817, 1.943, 4.827], [3.721, 7.682, 6.138], [5.779, 0.026, 7.599], [5.759, 2.037, 9.129], [3.812, 1.95, 10.441], [3.854, 3.846, 0.717], [5.754, 3.846, 2.104], [5.758, 5.759, 3.488], [3.817, 5.735, 4.834], [3.838, 3.837, 6.247], [5.785, 3.805, 7.6], [5.888, 5.635, 9.011], [3.816, 5.744, 10.425], [0.005, 0.003, 11.774], [1.898, 0.025, 13.194], [1.889, 1.906, 14.608], [-0.005, 1.915, 15.975], [0.038, 3.839, 11.823], [1.897, 3.82, 13.258], [1.92, 5.778, 14.559], [-0.005, 5.769, 15.913], [3.842, 0.12, 11.884], [5.789, 0.025, 13.187], [5.797, 1.92, 14.582], [3.848, 1.915, 15.912], [3.811, 3.73, 11.936], [5.789, 3.821, 13.195], [5.765, 5.766, 14.535], [3.848, 5.769, 15.906], [-0.006, -0.014, 17.35], [1.927, -0.005, 18.794], [1.922, 1.922, 20.248], [0.001, 1.922, 21.711], [0.001, 0.001, 23.174], [1.92, 0.001, 24.638], [1.92, 1.921, 26.1], [0.001, 1.921, 27.561], [0.003, 0.0, 29.019], [1.919, 0.001, 30.485], [1.919, 1.919, 31.95], [-0.006, 1.914, 33.414], [-0.001, 3.857, 17.337], [1.927, 3.847, 18.79], [1.928, 5.761, 20.258], [0.002, 5.761, 21.714], [0.001, 3.841, 23.176], [1.92, 3.84, 24.639], [1.92, 5.761, 26.098], [0.001, 5.76, 27.561], [0.001, 3.84, 29.024], [1.919, 3.84, 30.488], [1.918, 5.763, 31.945], [-0.006, 5.767, 33.409], [3.849, -0.0, 17.325], [5.756, -0.006, 18.807], [5.76, 1.924, 20.253], [3.84, 1.922, 21.715], [3.841, 0.003, 23.179], [5.763, 0.001, 24.638], [5.762, 1.921, 26.101], [3.84, 1.922, 27.561], [3.838, 0.0, 29.02], [5.762, 0.001, 30.473], [5.762, 1.914, 31.939], [3.846, 1.914, 33.409], [3.843, 3.843, 17.313], [5.756, 3.847, 18.794], [5.755, 5.759, 20.264], [3.84, 5.761, 21.726], [3.84, 3.839, 23.181], [5.763, 3.84, 24.639], [5.762, 5.761, 26.1], [3.84, 5.76, 27.561], [3.84, 3.841, 29.025], [5.762, 3.84, 30.485], [5.764, 5.768, 31.934], [3.847, 5.767, 33.398]]}, "run_times": ["r²SCAN+rVV10 relaxation of a strained layer in VASP, 2 runs (4 to 32 atoms): 154 to 824 s each on 16 vCPUs (Intel Xeon).", "r²SCAN and HSE06 levels of a strained layer in VASP, 2 runs (4 to 32 atoms): 197 to 352 s each on 16 vCPUs (AMD EPYC, Intel Xeon).", "r²SCAN levels of a strained layer, without and with spin–orbit coupling, in VASP, 2 runs (4 to 32 atoms): 65 to 290 s each on 16 vCPUs (Intel Xeon).", "r²SCAN relaxation of the superlattice in VASP (96 atoms): 1,299 s on 60 vCPUs (Intel Xeon)."]}